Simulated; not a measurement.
{"material": "Pm-3m PdCu₃(100) on P6/mmm BaAg₅(11-21)", "family": "joints between two conductors", "design": {"substrate": "BaAg5", "film": "PdCu3", "fit": 1}, "method": "One abrupt interface between two stoichiometric slabs in vacuum, at 0 K, with the film strained to the substrate. Indices are on the axes of each space group's standard setting. Each crystal was relaxed beforehand in r²SCAN+rVV10 in VASP. The learned potential PET-MAD ranked its faces and endings, and with D3 chose the arrangement, and but for magnetic metals and some other magnets set the film's thinning and inner displacements and each slab's far face, which DFT holds as they are. r²SCAN+rVV10 in our DFT code (PAW, 480 eV, dipole correction) relaxed up to 6 Å on each side of the interface, and the same atoms of each slab alone, for up to three pairs of endings. The values are those of the pair with the highest work of separation less the cost of its two cuts, which is the potential's less what the bare slabs gain in DFT.", "check_against_measurements": {"summary": "The works were compared with published values for 30 pairs. The 6 pairs of solid elements, whose values rest on estimated surface energies, were 0.27 J/m² off (root mean square), but the 24 of a metal on a carbide, nitride or boride, mostly measured as liquid drops and then raised by 28% (the median by which the solid metals' calculated surface energies exceed their liquids' measured surface tensions), were 1.3 J/m² too high on average, and their differences hardly beat predicting none (1.15 against 1.26 J/m²). The work functions of 41 faces, nearly all of elements, were 0.31 eV off, and 0.11 eV too low on average. Works between other compounds, and the distance, are unchecked. About a fifth of the library was added after this comparison: most of its magnets, ordered alloys and semimetals, every crystal of over 24 atoms, and those with Pr, Nd or a noble gas.", "properties": {"work of separation": {"bar": "missed, with an error in a change of 1.18 J/m², against a bar of 0.45 and 1.44 for predicting no change", "least_change_taken_as_resolved": "1.45 J/m²"}, "contact potential": {"bar": "missed, with an error in a change of 0.41 eV, against a bar of 0.30 and 0.82 for predicting no change", "least_change_taken_as_resolved": "0.45 eV"}}}, "warnings": ["Nothing tests how far the two crystals would react in time, or whether this interface could be grown. Other faces, endings or oxygen contents can give very different values."], "substrate": {"formula": "BaAg5", "space_group": "P6/mmm", "lattice_lengths_A": [5.825, 5.825, 4.541], "face": "(11-21)", "cells_in_the_ending": 1, "outer_planes_before_relaxing": "BaAg₄, Ag at 1.2 Å, BaAg₄ at 2.5 Å", "on_the_relaxed_bare_face": "each element's outermost atom lies at a depth of 0.0 Å for Ba and 0.2 Å for Ag", "bare_work_function_eV": 3.3}, "film": {"formula": "PdCu3", "space_group": "Pm-3m", "lattice_lengths_A": [3.665, 3.665, 3.665], "face": "(100)", "cells_in_the_ending": 1, "outer_planes_before_relaxing": "PdCu, Cu₂ at 1.8 Å", "on_the_relaxed_bare_face": "each element's outermost atom lies at a depth of 0.0 Å for Pd and 0.1 Å for Cu", "note": "The lattice lengths are the unstrained crystal's, and the bare levels the strained film's.", "bare_work_function_eV": 4.93}, "fit": "4 cells of PdCu₃(100) on 1 of BaAg₅(11-21), with [001] along [1-213], in 54.4 Å² and 94 atoms; the film is strained by +4.1% and −2.7% in the plane and −0.8% along its normal", "values": {"work_of_separation_J_per_m2": 2.41, "shortest_distance_across_A": 2.62, "contact_potential_eV": 1.63}, "standard_errors": {"work_of_separation_J_per_m2": 0.09, "contact_potential_eV": 0.16, "shortest_distance_across_A": 0.05}, "definitions": {"work_of_separation_J_per_m2": "The energy to part the interface into two relaxed slabs, with the film still strained.", "shortest_distance_across_A": "The shortest distance between an atom of the substrate and one of the film.", "contact_potential_eV": "The film's work function less the substrate's, on the bare faces that join.", "standard_errors": "Rough allowances for tied endings, a field in a slab, charge in r²SCAN's bands or a semimetal's gap on the k-mesh. They aren't statistical, and leave out the method's own error."}, "search": ["the learned potential PET-MAD, with D3's dispersion, relaxed 32 placings of 4 pairs of endings, and has a work of separation of 2.54 J/m² for this one", "BaAg₅ ends, before relaxing and in one cell of its face, in BaAg₄, Ag at 1.2 Å, BaAg₄ at 2.5 Å", "PdCu₃ ends, before relaxing and in one cell of its face, in PdCu, Cu₂ at 1.8 Å"], "other_endings": ["in the same DFT with BaAg₅ ending in Ag, BaAg₄ at 1.2 Å, Ag at 2.5 Å, which ranks 0.03 J/m² behind: contact potential +1.62 eV and work of separation 2.37 J/m², with a bare work function of 3.31 eV for BaAg₅ and Cu–Ag nearest across (its joined cell's furthest atom, of Ag, moved 0.89 Å)", "in the same DFT with BaAg₅ ending in Ag, BaAg₄ at 1.2 Å, Ag at 2.5 Å and PdCu₃ ending in Cu₂, PdCu at 1.8 Å, which ranks 0.17 J/m² behind: contact potential +1.31 eV and work of separation 2.24 J/m², with a bare work function of 3.31 eV for BaAg₅, a bare work function of 4.62 eV for PdCu₃ and Cu–Ag nearest across (its joined cell's furthest atom, of Ag, moved 0.84 Å)", "another pair of endings ties with the first, in this ranking or in the potential's alone, so its values could have come first"], "bonding": "shortest distance across 2.62 Å (Cu–Ag, the film's atom first); contacts within 1.17 times their covalent radii and 0.7 Å of both atoms' shortest: Cu–Ag 11.0 per nm² at 2.62–2.83 Å, Pd–Ag 16.5 per nm² at 2.66–3.26 Å, Pd–Ba 1.8 per nm² at 2.83 Å, Cu–Ba 1.8 per nm² at 2.95 Å", "structure": {"cell_A": [[7.386, 0.0, 0.0], [-0.494, 7.369, 0.0], [0.0, 0.0, 38.4]], "symbols": "Ag Ba Ag Ag Ag Ag Ag Ba Ag Ag Ag Ag Ag Ba Ag Ag Ag Ag Ag Ba Ag Ag Ag Ag Ag Ba Ag Ag Ag Ag Cu Cu Pd Cu Cu Cu Pd Cu Cu Cu Pd Cu Cu Cu Pd Cu Cu Cu Pd Cu Cu Cu Pd Cu Cu Cu Pd Cu Cu Cu Pd Cu Cu Cu Pd Cu Cu Cu Pd Cu Cu Cu Pd Cu Cu Cu Pd Cu Cu Cu Pd Cu Cu Cu Pd Cu Cu Cu Pd Cu Cu Cu Pd Cu", "substrate_atoms": 30, "positions_from_the_learned_potential_A": [[0.4, 6.53, 6.54], [2.9, 4.19, 7.14], [0.52, 1.75, 7.42], [5.18, 6.73, 7.42], [3.09, 0.51, 7.47], [6.59, 4.25, 7.48], [5.35, 1.9, 8.58], [0.04, 6.87, 9.86], [5.06, 4.39, 9.84], [2.85, 2.03, 9.84], [0.28, 3.18, 9.86], [3.74, 6.88, 9.86], [2.54, 4.53, 11.05], [5.09, 2.15, 12.29], [2.3, 7.06, 12.29], [-0.0, 4.6, 12.29], [4.84, 5.83, 12.29], [1.4, 2.15, 12.29], [-0.27, 7.16, 13.48], [2.24, 4.82, 14.8], [-0.01, 2.39, 14.7], [4.51, 7.24, 14.65], [2.51, 1.14, 14.72], [5.9, 4.79, 14.74], [4.85, 2.36, 15.95], [7.3, 0.04, 17.02], [4.42, 4.72, 17.25], [2.33, 2.52, 17.21], [-0.21, 3.86, 17.11], [3.16, 7.36, 17.1], [6.2, 2.52, 31.86], [4.48, 0.68, 31.86], [4.36, 2.52, 30.11], [6.33, 0.68, 30.1], [6.2, 2.52, 28.3], [4.48, 0.68, 28.3], [4.36, 2.52, 26.51], [6.33, 0.68, 26.51], [6.21, 2.52, 24.7], [4.48, 0.68, 24.7], [4.34, 2.55, 22.92], [6.32, 0.68, 22.87], [6.14, 2.61, 21.13], [4.38, 0.76, 21.14], [4.46, 2.42, 19.05], [6.31, 0.69, 19.69], [2.51, 2.52, 31.86], [0.79, 0.68, 31.86], [0.66, 2.52, 30.11], [2.63, 0.68, 30.1], [2.51, 2.52, 28.3], [0.79, 0.68, 28.3], [0.67, 2.52, 26.51], [2.64, 0.68, 26.51], [2.51, 2.52, 24.7], [0.79, 0.68, 24.7], [0.67, 2.51, 22.89], [2.63, 0.68, 22.93], [2.53, 2.55, 21.05], [0.86, 0.64, 21.12], [0.6, 2.53, 19.32], [2.58, 0.72, 19.36], [5.95, 6.21, 31.86], [4.23, 4.36, 31.86], [4.11, 6.21, 30.11], [6.08, 4.36, 30.1], [5.96, 6.21, 28.3], [4.23, 4.36, 28.3], [4.11, 6.21, 26.51], [6.08, 4.36, 26.51], [5.96, 6.21, 24.7], [4.24, 4.36, 24.7], [4.12, 6.21, 22.88], [6.08, 4.36, 22.93], [6.01, 6.13, 21.13], [4.21, 4.34, 21.06], [4.09, 6.3, 19.38], [6.02, 4.4, 19.39], [2.26, 6.21, 31.86], [0.54, 4.36, 31.86], [0.42, 6.21, 30.11], [2.39, 4.36, 30.1], [2.26, 6.21, 28.3], [0.54, 4.36, 28.3], [0.42, 6.21, 26.51], [2.39, 4.36, 26.51], [2.27, 6.21, 24.7], [0.54, 4.36, 24.7], [0.43, 6.2, 22.93], [2.39, 4.36, 22.91], [2.26, 6.19, 21.11], [0.58, 4.35, 21.12], [0.52, 6.07, 19.24], [2.46, 4.32, 19.18]], "relaxed_positions_A": [[0.4, 6.53, 6.54], [2.9, 4.19, 7.14], [0.52, 1.75, 7.42], [5.18, 6.73, 7.42], [3.09, 0.51, 7.47], [6.59, 4.25, 7.48], [5.35, 1.9, 8.58], [0.04, 6.87, 9.86], [5.06, 4.39, 9.84], [2.85, 2.03, 9.84], [0.28, 3.18, 9.86], [3.74, 6.88, 9.86], [2.54, 4.53, 11.05], [5.09, 2.15, 12.29], [2.3, 7.06, 12.29], [0.0, 4.6, 12.29], [4.84, 5.83, 12.29], [1.4, 2.15, 12.29], [-0.27, 7.16, 13.48], [2.24, 4.82, 14.83], [0.02, 2.38, 14.7], [4.53, 7.21, 14.66], [2.53, 1.13, 14.74], [5.92, 4.77, 14.74], [4.85, 2.37, 15.92], [7.35, -0.0, 17.01], [4.43, 4.7, 17.28], [2.35, 2.53, 17.25], [-0.25, 3.77, 17.13], [3.26, 7.43, 17.13], [6.2, 2.51, 31.92], [4.48, 0.67, 31.92], [4.36, 2.51, 30.17], [6.33, 0.67, 30.16], [6.21, 2.51, 28.36], [4.48, 0.67, 28.36], [4.36, 2.51, 26.57], [6.33, 0.67, 26.57], [6.21, 2.51, 24.75], [4.49, 0.67, 24.75], [4.34, 2.53, 22.96], [6.33, 0.67, 22.92], [6.15, 2.58, 21.16], [4.39, 0.74, 21.16], [4.44, 2.44, 19.11], [6.31, 0.69, 19.68], [2.51, 2.51, 31.92], [0.79, 0.67, 31.92], [0.67, 2.51, 30.17], [2.64, 0.67, 30.16], [2.51, 2.51, 28.36], [0.79, 0.67, 28.36], [0.67, 2.51, 26.57], [2.64, 0.67, 26.57], [2.52, 2.51, 24.75], [0.79, 0.67, 24.75], [0.67, 2.5, 22.93], [2.64, 0.67, 22.97], [2.54, 2.53, 21.09], [0.85, 0.63, 21.15], [0.62, 2.51, 19.35], [2.59, 0.7, 19.39], [5.96, 6.19, 31.92], [4.23, 4.35, 31.92], [4.11, 6.19, 30.17], [6.08, 4.35, 30.16], [5.96, 6.19, 28.36], [4.24, 4.35, 28.36], [4.12, 6.19, 26.57], [6.09, 4.35, 26.57], [5.96, 6.19, 24.75], [4.24, 4.35, 24.75], [4.12, 6.19, 22.93], [6.08, 4.35, 22.97], [6.0, 6.14, 21.16], [4.22, 4.32, 21.1], [4.1, 6.27, 19.4], [6.05, 4.38, 19.43], [2.26, 6.19, 31.92], [0.54, 4.35, 31.92], [0.42, 6.19, 30.17], [2.39, 4.35, 30.16], [2.27, 6.19, 28.36], [0.54, 4.35, 28.36], [0.42, 6.19, 26.57], [2.39, 4.35, 26.57], [2.27, 6.19, 24.75], [0.55, 4.35, 24.75], [0.43, 6.19, 22.96], [2.39, 4.35, 22.95], [2.27, 6.18, 21.15], [0.57, 4.34, 21.16], [0.52, 6.07, 19.3], [2.46, 4.31, 19.25]], "largest_force_eV_per_A": 0.02}, "run_times": ["structure search with the learned potential PET-MAD and D3 (94 atoms): 243 s on 16 vCPUs (AMD EPYC).", "r²SCAN+rVV10 relaxation of a slab in our DFT code, 7 runs (30 to 94 atoms): 46 to 224 s each on 16 vCPUs (Intel Xeon).", "r²SCAN+rVV10 single point of a slab in our DFT code, 7 runs (30 to 94 atoms): 55 to 489 s each on 16 vCPUs (Intel Xeon)."]}